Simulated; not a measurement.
{"material": "amorphous SiO₂/largely crystalline HfO₂ with an oxide layer of 50% Dy and 50% Ra", "family": "dipole layers between amorphous silica and largely crystalline hafnia", "design": {"dopant": "Dy", "codopant": "Ra", "share": 50}, "added_cations_1e14_per_cm2": {"Dy": 3.63, "Ra": 3.63}, "method": "Learned potentials made this structure. NEP89 quenched the two films, and PET-MAD relaxed them, and then, with every mass set to 25 u, melted the middle of the stack at 5000 K, held it at 3200 K for 4.5 ps, cooled it to 1400 K in 9 ps and then to 100 K, and relaxed it. r²SCAN in our DFT code at 500 eV (PAW, Γ point, dipole correction) then relaxed it for up to 12 steps, towards 0.12 eV/Å. Atoms tagged 0 stayed where the potentials put them, and those tagged 2 moved as one body. The undoped stacks' and crystalline oxides' values were calculated beforehand in our DFT code, with the same PAW files. A threshold shift is the vacuum step of a blank, which is the same stack with a layer of HfO₂, less this stack's. The learned potential is poor for open 4f shells, so it melted Y in place of Dy, and only the DFT relaxation tells the two apart. There Dy is trivalent, with its 4f electrons held in the core, so their levels are left out of the gap.", "check_against_measurements": "This method missed its check: for six elements, differences between mean shifts were 0.32 V off, where 0.25 was allowed and predicting no change gives 0.44. That supports a large change's direction, and not its size. The other quantities are unchecked. Measured with Dy alone, in other stacks: about −0.25 V from a 1 nm cap, of which an unknown share reached the interface (Van Elshocht et al., Journal of Vacuum Science and Technology B 27, 209, 2009). No measured shift was compared for Ra.", "limits": "There is no silicon channel, gate metal or fixed charge, and the layer was put at the interface by hand. The potentials have no explicit long-range electrostatics. PET-MAD's energies favour large dipoles more than r²SCAN's do, so it probably exaggerates differences between layers. The slab's free faces can set its gap. The melt's height is fixed by an assumed volume for each oxide, which the added thickness mostly repeats.", "note": "This is one small glass. Its step scatters from glass to glass by 0.6 to 1.2 V, depending on the layer, so only the mean of many is a prediction. A state's shares are as our DFT code divides it among the atoms, and another division would give other shares.", "caution": "Some of these results are doubtful; see the notes after them.", "zero_of_the_shifts": "The blank only adds HfO₂ to HfO₂, which should shift nothing, yet its vacuum step lies 0.26 ± 0.05 V from that of the stack with no layer, for an unknown cause. So the zero of these shifts is unsure by about that much, and those from the blank were mostly more negative than the measured ones.", "threshold_shift_of_all_cells_V": {"mean": -0.805, "standard_error": 0.084, "cells": 126, "mean_from_the_stack_with_no_layer": -0.534}, "r2SCAN": {"vacuum_step_hafnia_less_silica_eV": -1.361, "slab_gap_eV": 3.636, "highest_filled_state_shares": {"O": 0.9, "Si": 0.01, "Hf": 0.01, "Ra": 0.06, "Dy": 0.03}, "lowest_empty_state_shares": {"O": 0.39, "Si": 0.0, "Hf": 0.61, "Ra": 0.0, "Dy": 0.0}, "threshold_shift_V": -0.132, "largest_force_left_eV_per_angstrom": 0.083, "dopants": {"Dy": {"effective_coordination_number": 4.86, "oxygen_bond_angstrom": 2.24, "share_of_its_oxygens_on_Si": 0.5, "share_of_its_oxygens_on_Hf": 0.44}, "Ra": {"effective_coordination_number": 6.24, "oxygen_bond_angstrom": 2.843, "share_of_its_oxygens_on_Si": 0.38, "share_of_its_oxygens_on_Hf": 0.62}}, "Si_O_Si_bridges": 42, "oxygens_on_one_Si": 12, "O_O_bonds": 0}, "HSE06_on_that_structure": {"vacuum_step_hafnia_less_silica_eV": -1.496, "slab_gap_eV": 4.637}, "structure_from_the_learned_potentials": {"cell_angstrom": [10.5, 10.5, 30.0], "elements": "O Si Si O O Si Si O O Si O O Si O O O O O Si O O O O O O O O O Si O O Si O O O Si Si O O O Si O O O Si O O Si O O Si Si Si O Si O O O O Si O O Si Si Si O Si Si O O O O Hf Hf O Hf Hf O O O Hf Hf O O O O O O O O O O Hf O O O Hf Hf Hf O O O O O O Hf O Hf O O O O O O O O O Hf Hf Hf O O O Hf O O O Hf O O Hf Hf Hf O O Hf O O Hf O O Hf O Hf Ra O Dy Ra O O O Ra O Ra Dy O Dy O O O O Dy", "tags": "100010111110100100110000101010101110111100001000010111000110101000100110121112112212122212122221121221112221121211222221211111121211212222111122111111111111111111", "positions_angstrom": [[0.229, 10.31, 10.399], [2.773, 7.508, 6.272], [5.548, 6.995, 7.076], [3.584, 1.217, 8.017], [2.605, 1.549, 10.568], [3.217, 6.475, 8.782], [10.322, 4.741, 10.697], [2.531, 3.724, 12.293], [4.618, 10.304, 9.949], [4.87, 10.436, 13.348], [7.661, 2.591, 9.442], [2.497, 7.604, 7.872], [3.01, 4.371, 13.696], [8.548, 8.969, 6.114], [0.393, 4.509, 6.851], [7.958, 6.627, 10.345], [6.854, 7.806, 7.588], [10.115, 5.268, 9.214], [3.903, 1.238, 9.602], [3.846, 6.938, 15.543], [9.142, 8.653, 8.684], [6.147, 5.694, 6.314], [2.276, 0.732, 5.885], [8.913, 0.657, 7.651], [0.667, 3.389, 10.555], [10.33, 0.14, 5.507], [3.319, 10.294, 12.88], [8.212, 4.478, 7.558], [7.57, 7.686, 11.551], [4.796, 1.503, 5.735], [8.924, 4.47, 11.514], [2.027, 4.667, 6.804], [2.896, 6.669, 10.349], [0.938, 1.696, 12.57], [6.284, 8.518, 11.048], [0.05, 9.358, 9.105], [6.165, 3.303, 9.564], [5.948, 0.336, 12.14], [5.435, 9.071, 14.084], [1.556, 8.163, 12.173], [6.69, 4.342, 7.015], [7.545, 0.778, 5.391], [4.416, 7.71, 6.12], [2.776, 3.269, 6.395], [6.051, 10.081, 10.702], [5.593, 3.934, 8.157], [2.401, 5.958, 5.836], [9.656, 5.201, 7.666], [9.346, 6.672, 7.055], [8.711, 8.43, 12.34], [8.824, 0.057, 6.119], [1.709, 2.605, 11.504], [1.454, 7.21, 10.883], [0.744, 7.956, 9.677], [1.202, 10.078, 6.212], [2.55, 5.073, 8.293], [4.798, 6.534, 8.436], [0.556, 5.96, 11.5], [4.996, 2.338, 10.067], [6.364, 1.635, 6.148], [6.368, 4.435, 10.694], [6.475, 1.238, 7.73], [7.573, 5.316, 11.244], [3.366, 1.736, 6.502], [7.773, 1.135, 8.713], [0.888, 9.844, 7.803], [2.321, 6.392, 15.639], [8.456, 7.984, 7.38], [6.737, 3.186, 5.903], [1.884, 5.497, 14.305], [7.357, 0.068, 9.862], [1.851, 8.677, 5.619], [3.187, 0.741, 19.227], [4.65, 2.167, 24.183], [5.043, 1.117, 14.445], [8.293, 3.301, 20.458], [0.98, 8.525, 20.476], [2.899, 1.019, 24.607], [9.934, 2.047, 20.671], [9.725, 7.298, 20.675], [2.897, 10.084, 23.08], [6.402, 10.083, 23.078], [4.064, 7.066, 19.247], [4.649, 3.42, 22.602], [4.698, 9.714, 18.77], [6.402, 8.71, 24.548], [9.9, 8.709, 24.56], [8.16, 8.672, 22.597], [6.322, 0.956, 16.879], [2.897, 6.271, 24.609], [6.429, 9.869, 20.897], [4.65, 0.695, 22.792], [9.897, 4.829, 23.084], [8.149, 5.948, 22.789], [6.4, 1.018, 24.606], [2.877, 9.585, 20.761], [9.858, 0.586, 19.112], [4.649, 7.418, 24.18], [4.594, 3.375, 20.465], [1.141, 8.672, 22.597], [8.152, 3.422, 22.6], [9.877, 9.861, 20.909], [1.373, 6.861, 19.455], [7.951, 1.686, 19.275], [1.148, 0.699, 22.791], [2.896, 4.831, 23.087], [4.648, 5.945, 22.794], [10.069, 5.776, 19.32], [6.424, 4.171, 20.869], [6.401, 3.46, 24.555], [2.949, 2.064, 20.748], [8.151, 0.698, 22.788], [3.312, 1.386, 17.321], [8.18, 9.564, 18.776], [1.148, 3.42, 22.604], [2.895, 8.711, 24.548], [6.399, 6.27, 24.607], [8.151, 2.165, 24.182], [6.399, 4.832, 23.084], [8.101, 8.507, 20.517], [4.65, 8.67, 22.597], [1.25, 7.644, 15.697], [2.906, 4.642, 20.871], [6.509, 0.415, 18.709], [8.548, 4.448, 18.868], [9.946, 4.561, 21.02], [9.183, 6.93, 18.001], [8.151, 7.418, 24.18], [1.037, 4.29, 18.923], [9.895, 3.457, 24.558], [1.376, 10.269, 12.189], [1.156, 3.058, 20.524], [1.146, 7.418, 24.181], [4.382, 4.218, 18.642], [9.896, 6.266, 24.609], [9.9, 10.08, 23.082], [9.899, 1.014, 24.609], [1.147, 5.946, 22.793], [4.819, 8.487, 20.41], [7.079, 6.301, 12.514], [0.796, 9.483, 18.759], [2.846, 5.54, 18.893], [2.899, 3.46, 24.559], [1.148, 2.165, 24.186], [1.053, 2.62, 16.465], [6.528, 7.349, 20.28], [10.374, 7.77, 13.715], [3.615, 9.496, 16.039], [1.222, 1.544, 19.015], [3.133, 3.3, 14.905], [8.886, 8.257, 15.257], [6.594, 5.886, 17.933], [4.331, 5.151, 13.283], [7.985, 10.495, 14.561], [4.941, 2.628, 16.019], [5.985, 4.605, 15.71], [5.608, 6.267, 14.365], [5.085, 1.646, 19.555], [2.226, 5.485, 16.967], [9.831, 0.47, 17.081], [0.334, 9.859, 13.787], [10.041, 8.621, 17.007]]}, "structure_after_r2SCAN": {"cell_angstrom": [10.5, 10.5, 30.0], "elements": "O Si Si O O Si Si O O Si O O Si O O O O O Si O O O O O O O O O Si O O Si O O O Si Si O O O Si O O O Si O O Si O O Si Si Si O Si O O O O Si O O Si Si Si O Si Si O O O O Hf Hf O Hf Hf O O O Hf Hf O O O O O O O O O O Hf O O O Hf Hf Hf O O O O O O Hf O Hf O O O O O O O O O Hf Hf Hf O O O Hf O O O Hf O O Hf Hf Hf O O Hf O O Hf O O Hf O Hf Ra O Dy Ra O O O Ra O Ra Dy O Dy O O O O Dy", "tags": "100010111110100100110000101010101110111100001000010111000110101000100110121112112212122212122221121221112221121211222221211111121211212222111122111111111111111111", "positions_angstrom": [[0.228, 10.334, 10.378], [2.773, 7.508, 6.272], [5.548, 6.995, 7.076], [3.584, 1.217, 8.017], [2.596, 1.538, 10.52], [3.217, 6.475, 8.782], [10.32, 4.76, 10.705], [2.708, 3.752, 12.132], [4.604, 10.28, 9.898], [4.933, 10.401, 13.3], [7.663, 2.589, 9.44], [2.497, 7.604, 7.872], [3.167, 4.45, 13.53], [8.548, 8.969, 6.114], [0.393, 4.509, 6.851], [7.921, 6.577, 10.225], [6.854, 7.806, 7.588], [10.115, 5.268, 9.214], [3.909, 1.225, 9.591], [3.746, 7.1, 15.356], [9.142, 8.653, 8.684], [6.147, 5.694, 6.314], [2.276, 0.732, 5.885], [8.913, 0.657, 7.651], [0.668, 3.41, 10.597], [10.33, 0.14, 5.507], [3.35, 10.327, 12.866], [8.212, 4.478, 7.558], [7.567, 7.691, 11.398], [4.796, 1.503, 5.735], [8.914, 4.484, 11.505], [2.027, 4.667, 6.804], [2.894, 6.662, 10.344], [1.06, 1.743, 12.593], [6.244, 8.465, 10.906], [0.05, 9.358, 9.105], [6.16, 3.294, 9.566], [5.977, 0.288, 12.067], [5.421, 8.989, 13.956], [1.596, 8.204, 12.132], [6.69, 4.342, 7.015], [7.545, 0.778, 5.391], [4.416, 7.71, 6.12], [2.776, 3.269, 6.395], [6.039, 10.041, 10.635], [5.593, 3.934, 8.157], [2.401, 5.958, 5.836], [9.656, 5.201, 7.666], [9.346, 6.672, 7.055], [8.718, 8.491, 12.101], [8.824, 0.057, 6.119], [1.779, 2.639, 11.483], [1.466, 7.227, 10.874], [0.75, 7.961, 9.663], [1.202, 10.078, 6.212], [2.55, 5.073, 8.293], [4.798, 6.534, 8.436], [0.529, 6.003, 11.496], [5.006, 2.313, 10.061], [6.364, 1.635, 6.148], [6.357, 4.408, 10.711], [6.475, 1.238, 7.73], [7.559, 5.321, 11.21], [3.366, 1.736, 6.502], [7.773, 1.135, 8.713], [0.888, 9.844, 7.803], [2.291, 6.409, 15.446], [8.456, 7.984, 7.38], [6.737, 3.186, 5.903], [1.934, 5.437, 14.154], [7.357, 0.05, 9.83], [1.851, 8.677, 5.619], [3.58, 0.726, 18.973], [4.988, 2.109, 23.921], [5.17, 1.075, 14.377], [8.634, 3.248, 20.2], [1.292, 8.481, 20.199], [3.237, 0.96, 24.345], [10.278, 2.015, 20.438], [10.032, 7.255, 20.42], [3.235, 10.026, 22.818], [6.74, 10.025, 22.816], [4.401, 6.999, 18.993], [4.987, 3.362, 22.34], [5.051, 9.696, 18.495], [6.74, 8.652, 24.286], [10.238, 8.651, 24.298], [8.498, 8.614, 22.335], [6.748, 1.198, 16.655], [3.235, 6.213, 24.347], [6.764, 9.812, 20.655], [4.988, 0.637, 22.53], [10.235, 4.771, 22.822], [8.487, 5.89, 22.527], [6.738, 0.96, 24.344], [3.198, 9.535, 20.486], [10.194, 0.557, 18.879], [4.987, 7.359, 23.918], [4.942, 3.355, 20.194], [1.479, 8.613, 22.335], [8.49, 3.364, 22.338], [10.194, 9.818, 20.662], [1.728, 6.757, 19.346], [8.274, 1.578, 19.138], [1.486, 0.64, 22.529], [3.234, 4.773, 22.825], [4.986, 5.887, 22.532], [10.409, 5.724, 19.077], [6.768, 4.155, 20.593], [6.739, 3.401, 24.292], [3.33, 2.034, 20.507], [8.49, 0.64, 22.526], [3.621, 1.429, 17.119], [8.474, 9.504, 18.468], [1.486, 3.362, 22.342], [3.233, 8.652, 24.286], [6.737, 6.212, 24.345], [8.49, 2.107, 23.92], [6.737, 4.774, 22.822], [8.413, 8.468, 20.242], [4.988, 8.612, 22.335], [1.127, 7.572, 15.474], [3.262, 4.607, 20.615], [6.836, 0.415, 18.383], [8.958, 4.317, 18.592], [10.274, 4.526, 20.774], [9.448, 6.864, 17.807], [8.489, 7.359, 23.918], [1.386, 4.201, 18.704], [10.233, 3.399, 24.296], [1.407, 10.305, 12.141], [1.513, 2.978, 20.28], [1.484, 7.36, 23.919], [4.659, 4.135, 18.344], [10.234, 6.208, 24.347], [10.238, 10.021, 22.82], [10.237, 0.956, 24.347], [1.485, 5.888, 22.531], [5.15, 8.453, 20.119], [7.125, 6.364, 12.438], [1.01, 9.346, 18.456], [3.164, 5.498, 18.634], [3.237, 3.402, 24.297], [1.486, 2.106, 23.924], [1.276, 2.797, 16.307], [6.851, 7.317, 20.012], [10.269, 7.786, 13.56], [3.156, 9.635, 15.664], [1.578, 1.42, 18.844], [3.38, 3.364, 14.705], [8.81, 8.287, 15.059], [6.906, 5.778, 17.745], [4.375, 5.382, 13.093], [8.054, 10.692, 14.339], [5.145, 2.708, 15.873], [6.04, 4.772, 15.49], [5.581, 6.529, 14.262], [5.462, 1.63, 19.307], [2.276, 5.52, 16.793], [10.1, 0.54, 16.883], [0.343, 9.863, 13.697], [10.001, 8.656, 16.786]]}, "notes_on_the_results": {"known_limit": "Where our DFT code holds a lanthanide's 4f shell in the core, it uses pslibrary's PAW files with an added f projector. That projector was set by agreement with VASP, so a repeat in VASP isn't wholly independent. "}, "run_times": ["melt and quench of 2 cells with the learned potential PET-MAD, 64 runs (162 atoms): 3,016 to 5,166 s each on 4 vCPUs (AMD EPYC, Intel Xeon).", "r²SCAN relaxation in our DFT code, 126 runs (162 atoms): 286 to 3,027 s each on 16 vCPUs (AMD EPYC, Intel Xeon).", "HSE06 single point in our DFT code, 4 runs (162 atoms): 567 to 840 s each on 16 vCPUs (AMD EPYC)."]}